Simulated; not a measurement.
{"formula": "Bi2CoSbO8", "space_group": "Cmmm", "property": "plasma frequency and Fermi velocity", "method": {"name": "r²SCAN+U (U = 2.3 eV on Co)", "program": "The DFT code and BoltzTraP2 26.3.1", "known_error": "In our tests on 28 metals, its plasma frequencies missed the measured ones by 13% in the median and were mostly too high, most of all in the magnets Fe and FeSn, at 1.7 and 2.6 times the measured."}, "notes": ["BoltzTraP2 interpolated the bands from 144 irreducible k-points. The sums over the Fermi surface are at 300 K, without spin–orbit coupling. The plasma frequency is Drude's, unscreened. All electrons are taken to have one mean free path λ, which isn't calculated. Correlations that make electrons heavier are left out.", "These figures depend on the U, and this method can leave a real Mott insulator metallic.", "These are the figures of the magnetic order that is given, and can change much with that order.", "The remaining notes are on the crystal's structure and ground state.", "r²SCAN+U can choose the wrong magnetic order, or give one to a crystal that really has none."], "caution": "The crystal's structure or ground state is in some doubt; see the notes after the results.", "structure": {"cell": {"a": 6.785, "b": 6.803, "c": 6.682}, "sites": [["Bi", "4k", 0, 0, 0.2446], ["Co", "2b", 0.5, 0, 0], ["Sb", "2c", 0.5, 0, 0.5], ["O", "4g", 0.205, 0, 0], ["O", "4h", 0.2042, 0, 0.5], ["O", "8n", 0, 0.3157, 0.2668]], "relaxed_in": "r²SCAN+U (U = 2.3 eV on Co)", "starting_structure": "a calculated one from the Alexandria database"}, "values": {"plasma_frequency_eV": 2.32, "rms_fermi_velocity_1e5_m_per_s": 4.56, "resistivity_times_mean_free_path_1e-16_ohm_m2": 43.5, "lowest_plasma_frequency_eV": 1.35, "highest_plasma_frequency_eV": 3.2, "resistivity_times_mean_free_path_along_best_axis_1e-16_ohm_m2": 22.5, "resistivity_times_mean_free_path_along_worst_axis_1e-16_ohm_m2": 112}, "ground_state": {"method": "r²SCAN+U", "program": "dft", "energy_above_hull_meV_per_atom": 90, "magnetic_order": "antiferromagnetic", "kind_of_order_is_decided_in_this_method": false}, "notes_on_the_results": {"notes": ["The plasma frequency is 3.20 eV along b, 2.04 along c and 1.35 along a, with a root mean square of 2.32. On their own k-mesh, these sums have 0.13 states per eV and atom at the Fermi level.", "The resistivity times λ is 22.5 × 10⁻¹⁶ Ω m² along b, 64.5 along c and 112 along a, with a harmonic mean of 43.5.", "The remaining notes are on the crystal's structure and ground state.", "The magnetic order is undecided, since the lowest states are too close to rank with confidence.", "The crystal comes out as a metal with its U, which suits insulators: a U favours moments, and an order of charges or orbitals that would open a gap can be missed."]}, "run_times": {"this_property": ["r²SCAN+U single point with band energies, 3 runs (24 atoms, 288 k-points, spin-polarised): from 40 s (bands at 62 k-points) to 1.7 min (bands at 320 k-points) on 16 vCPUs (AMD EPYC), summing to 3.4 min.", "BoltzTraP2, band interpolation and Boltzmann transport, 2 runs (24 atoms, 8 bands): 3 s (62 irreducible k-points) and 4 s (144 irreducible k-points) on 4 vCPUs (AMD EPYC).", "Together these used 54 vCPU-minutes."]}}